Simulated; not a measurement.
{"formula": "CuAl2", "space_group": "I4/mcm", "property": "dilute substitutional solute", "of": {"solute": "Mn"}, "method": {"name": "r²SCAN supercell, relaxed in a fixed cell and corrected for its strain", "program": "dft", "known_error": "In pure non-magnetic metals, plain r²SCAN missed 22 measured heats of solution by 0.13 eV on average and up to 0.5, 32 changes of volume by 0.6 Å³ and up to 3.8, with transition metals' the worst, and 18 bindings with a vacancy by 0.07 eV and up to 0.2, and all three heats at saturation were 0.3 to 0.7 eV too high; no compound was checked."}, "notes": ["One atom of Mn took the place of one of Cu or Al in a supercell of 48 atoms that repeats every 9.6 Å, and the atoms were relaxed in the fixed cell. Each of two unlike sites was calculated.", "No site between the atoms was calculated. Each relaxation kept its starting symmetry, so a lower form with less would have been missed. Zero-point motion and the entropy of vibrations are left out.", "The remaining notes are on the crystal's structure and ground state.", "A real form can lie above another if it is made at high pressure or temperature. DFT can also misrank two forms, as r²SCAN puts rutile above anatase, and hcp Co above bcc."], "values": {"replaces": "Cu", "heat_of_solution_from_its_element_eV": -0.07, "chemical_potential_of_the_replaced_atom_for_that_heat_from_its_element_eV": -0.48, "heat_of_solution_at_saturation_eV": 0.85, "change_of_volume_Å3_per_solute_atom": 3.1, "solute_moment_μB": 2.8}, "structure": {"cell": {"a": 5.997, "c": 4.805}, "sites": [["Cu", "4a", 0, 0, 0.25], ["Al", "8h", 0.1594, 0.6594, 0]], "relaxed_in": "r²SCAN", "starting_structure": "a measured one from the Crystallography Open Database"}, "ground_state": {"method": "r²SCAN", "program": "dft", "energy_above_hull_meV_per_atom": 52, "magnetic_order": "none"}, "notes_on_the_results": {"notes": ["Its heat of solution on Cu is −0.07 eV, counted from antiferromagnetic δ-Mn (space group Im-3m, lower in r²SCAN than its usual form), so dissolving it gives off heat. That is for the growth of the host that favours the solute most, with a chemical potential, counted from the element at 0 K, of −0.48 eV for Cu, in equilibrium with elemental Al. It would be 0.13 eV on Al, in the growth that favours each. At saturation the heat on Cu is 0.85 eV, with chemical potentials, counted from the elements at 0 K, of −0.93 eV for Mn and −0.48 eV for Cu, in equilibrium with solid Cu₂Al₃ from the Materials Project and solid Mn₃Al₁₀ from the Materials Project. The higher that is, the less dissolves.", "Relaxing moves the nearest atoms: 2 Cu by 0.01 Å outwards on average; 8 Al by 0.01 Å outwards on average. By the cell's stress and the host's bulk modulus, each atom of Mn would swell the crystal by 3.1 Å³, or 22% of a mean atom's volume. The Mn has a moment of 2.82 μB. A real solute's may fluctuate or be screened, which this calculation can't show, and its size and heat depend on it.", "The remaining notes are on the crystal's structure and ground state.", "The crystal lies 52 meV per atom above another structure of this formula, one from the Materials Project in space group Fm-3m."]}, "run_times": {"this_property": ["Choice of a supercell: 2 s on 16 vCPUs (Intel Xeon).", "r²SCAN single point, 3 runs (6 atoms, 12×12×12 k-mesh): 9 to 13 s each on 4 vCPUs, summing to 32 s.", "r²SCAN single point, 4 runs (48 atoms, spin-polarised): from 26 s (3×3×3 k-mesh) to 2.4 min (6×6×6 k-mesh) on 16 vCPUs (AMD EPYC), summing to 5.6 min.", "r²SCAN relaxation in a fixed cell, 6 runs (48 atoms, 3×3×3 k-mesh): from 20 s (4 steps) to 51 s (spin-polarised, 5 steps) on 16 vCPUs (AMD EPYC), summing to 3.2 min.", "Together these used 2.4 vCPU-hours.", "Its runs, timed or not, include those on the perfect crystal, but not any shared ones behind its elements' energies and its competing phases."]}}